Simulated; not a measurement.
{"property": "capture of carriers at a defect's level", "host": "zinc-blende ZnS", "formula": "ZnS", "space_group": "F-43m", "defect": "Ti on a site of Zn", "symbol": "Ti_Zn", "level": "(+1/0)", "series": ["Capture at the levels of Ti_Zn in zinc-blende ZnS", "Capture at the (+1/0) level of Ti_Zn in zinc-blende ZnS, alone and with a neighbouring defect", "Capture at the (+1/0) level of defects on a site of Zn in zinc-blende ZnS", "Capture at the (+1/0) level of Ti on a cation's site, in several hosts"], "method": "Every value is calculated by DFT, and not measured, in our plane-wave PAW DFT code. Each is under its method's name: the screened hybrid HSE06; DD-r²SCAN, which is r²SCAN with a share of 1/ε∞ = 0.184 of unscreened exact exchange; the middle-range hybrid HISS; or plain r²SCAN, whose gap is too narrow. The cell has 216 sites, on r²SCAN's lattice, with one mean-value k-point and smooth cutoffs centred on 330 eV (HSE06 and HISS) and 360 eV (DD-r²SCAN and r²SCAN). Each charge's start came from a search of many sites, shapes and spins in r²SCAN and HSE06. HSE06 relaxed those starts. To find two states that a downhill path joins, one charge's structure is then given the other charge and relaxed. Each method relaxed both states at those spins, and followed each along the line through the minima, with closed shells kept unpolarised. Lower electronic states were searched for at both minima's structures, and not at the other points. The points take a looser SCF tolerance than the default, which moved a test's energy by under 0.2 meV. Where the carrier leaves its orbital on the defect, the difference of the two curves is extended as a straight line. Levels have Kumagai and Oba's correction (Phys. Rev. B 89, 195205), and count from that method's own band edges. The ions beyond the cell are added, as a second vibration that a point charge displaces, to the relaxation energies, Huang–Rhys factors, light, barriers and cross-sections. Cross-sections follow Alkauskas, Yan and Van de Walle (Phys. Rev. B 90, 075202), on each method's anharmonic curves. All take HSE06's electron–phonon coupling with the bands within 26 meV of the edge, uncorrected for the cell's charge, and a point charge's Sommerfeld factor at HSE06's harmonic mean mass. That analysis is by our own code. There is no spin–orbit coupling, dispersion term, vibrational entropy or narrowing of the gap by vibrations.", "lab_check": {"result": "This kind missed most of the marks that were set before it was compared with measurements. Only its levels passed. The figures are HSE06's, mostly for Si, Ge and GaN, and no gate oxide or silicon nitride was checked.", "levels": "Passed in HSE06 and DD-r²SCAN, and missed in the other two. 55 of 57 were found, and missed by 0.13 eV on average (10% of the gap), and by up to 0.67. DD-r²SCAN's missed by 0.13, HISS's by 0.18 and r²SCAN's by 0.28. Differences within a host missed by 0.14 eV, which is 90% of their mean size, though those over 0.2 eV had the right sign in 93% of pairs. The only three in oxides (Ga₂O₃ and ZnO) were all about 0.4 eV too shallow (34 to 71% of their depth). HSE06's gaps of GaN and AlN are 8% too narrow, and the other hybrids' 5 to 16% too wide. Oxides' gaps may be further off.", "relaxation_energies": "Missed. 20 were too large by 0.17 eV on average (53% of the measured mean), as an offset and not a factor, and the other hybrids' were larger still. In GaN about 0.07 eV of that comes from how the measured ones are defined. Changes within a host were good to 28%, and those over 0.1 eV had the right sign in 96% of pairs. Ten phonon energies were 37% too low, largely as they leave out the ions beyond the cell.", "light": "Missed. All 16 energies were too low, by 0.45 eV on average (17%; DD-r²SCAN's missed by 12% and HISS's by 11%) and by up to 1.3 in ZnO, though changes over 0.2 eV within a host all had the right sign. Ten widths in GaN were within 11% on average, but their order was unreliable.", "cross_sections": "Missed badly. 30 of 44 got a value. The 16 that release under three times their relaxation energy were off by a median factor of 10, and by up to 10⁵. The other 14 were off by a median factor of about 6,000, and by up to 10¹⁰ or more, nearly all too low, as were all 7 at attractive centres.", "barriers": "Missed. The cross-sections' own had a value for only 11, which missed by 0.02 eV on average, or as much as their size. Of the 16 classical barriers on the curves, 8 were under 0.1 eV, and the rest were 0.12 to 2.3 eV. So a high barrier or a small cross-section here doesn't show that the real capture is slow."}, "known_error": "A random sample, of 69 levels of 25 defects, was repeated in HSE06 in a cell about twice as large, at one k-point. In gaps over 2 eV the levels moved by 0.3% of the gap on average, the relaxation energies by 1.5% of their mean and the barriers by 5% of theirs. In narrower gaps those were 1.3%, 7% and 27%, the last mostly in a few cases. Cross-sections typically moved under twofold, but at worst by over 10⁵ (in Ge). By the later, fuller set of those repeats, about one in nine distances between the minima, and one in seven Huang–Rhys factors, moved by 10% or more. Searching 26 crossings in all coordinates changed their barriers by about 20% of their mean, and lowered 5 by over 0.1 eV. In a small cell, VASP's HSE06 repeated 172 sums of the two relaxation energies to 0.3% of their mean in the wider gaps, and to 0.5% in the narrower. In one more it ended in another electronic state, and was 55% higher. A barrier that rests on an extended curve is rough. Searching 47 defects again, with three times the random moves, found a state that was over 0.1 eV lower at 5 of their 154 stable charges (3%), all in oxides.", "definitions": "Q is the mass-weighted distance along the straight line from the higher charge's minimum (x = 0) to the lower's (x = 1). A charge's relaxation energy is its energy at the other's structure above its own minimum. Its phonon energy is from the cell's curvature along Q about that minimum, and its Huang–Rhys factor counts the phonons in its relaxation. A barrier on the curves is the least classical energy at which the two states meet, with the carrier at its band's edge. Tunnelling or a crossing off the line can make a real activation energy far lower, and a repulsive centre's field adds to it. Marcus's is (released − λ)²/4λ, for the mean relaxation energy λ, where the two are within twofold. A capture is inverted if it releases more than the final charge's relaxation energy. Light's energies are vertical ones, between the level and that band's edge. They're given where they lie in the gap and both charges keep the carrier on the defect, and don't show that it glows. A width is at half height, for a Gaussian. It takes one vibration along the line for all those in the cell, and so is narrower than they would give wherever soft and stiff ones both take part. A cross-section is for direct capture by many phonons alone, into one final structure, and is the coefficient over √(3kT/m), with the density-of-states mass. It leaves out capture through excited or hydrogen-like states, other vibrations, Auger capture and light, so a real one can be far larger. The carrier is taken to be in its band, though many oxides trap holes by themselves. A host's atom between the sites, with an empty site beside it, has sometimes just swung aside by about 1 Å, with its bonds whole. A small v is a vacancy.", "band_gap_eV": {"HSE06": 3.38, "DD-r²SCAN": 3.94, "HISS": 3.92, "r²SCAN": 2.71}, "level_above_valence_band_eV": {"HSE06": 1.88, "DD-r²SCAN": 2.0, "HISS": 1.94, "r²SCAN": 1.51}, "distance_between_the_minima_u½Å": {"HSE06": 1.65, "DD-r²SCAN": 1.69, "HISS": 1.73, "r²SCAN": 1.57}, "longest_move_of_an_atom_Å": {"HSE06": 0.08, "DD-r²SCAN": 0.09, "HISS": 0.09, "r²SCAN": 0.08}, "part_of_each_relaxation_energy_from_ions_beyond_the_cell_eV": 0.08, "states": [{"charge": 1, "net_spin_μB": 1, "structure_in_HSE06": "One Ti lies on a 4-fold site of Zn, with 4 S at 2.36 Å.", "relaxation_energy_eV": {"HSE06": 0.38, "DD-r²SCAN": 0.41, "HISS": 0.45, "r²SCAN": 0.33}, "phonon_energy_meV": {"HSE06": 30, "DD-r²SCAN": 31, "HISS": 32, "r²SCAN": 29}, "Huang_Rhys_factor": {"HSE06": 12.0, "DD-r²SCAN": 12.0, "HISS": 13.0, "r²SCAN": 10.0}}, {"charge": 0, "net_spin_μB": 2, "structure_in_HSE06": "One Ti lies on a 4-fold site of Zn, with 4 S at 2.44 Å.", "relaxation_energy_eV": {"HSE06": 0.38, "DD-r²SCAN": 0.4, "HISS": 0.44, "r²SCAN": 0.33}, "phonon_energy_meV": {"HSE06": 30, "DD-r²SCAN": 31, "HISS": 32, "r²SCAN": 29}, "Huang_Rhys_factor": {"HSE06": 12.0, "DD-r²SCAN": 12.0, "HISS": 13.0, "r²SCAN": 10.0}}], "electron_capture": {"reaction": "Ti_Zn(+1) + e⁻ → Ti_Zn(0)", "centre": "attractive", "energy_released_eV": {"HSE06": 1.5, "DD-r²SCAN": 1.94, "HISS": 1.99, "r²SCAN": 1.2}, "Marcus's_barrier_eV": {"HSE06": 0.83, "DD-r²SCAN": 1.45, "HISS": 1.33, "r²SCAN": 0.58}, "emitted_light_eV": {"HSE06": 1.12, "DD-r²SCAN": 1.53, "HISS": 1.54, "r²SCAN": 0.87}, "its_width_at_0_K_eV": {"HSE06": 0.26, "DD-r²SCAN": 0.27, "HISS": 0.29, "r²SCAN": 0.24}, "absorbed_light_that_frees_the_carrier_eV": {"HSE06": 1.88, "DD-r²SCAN": 2.34, "HISS": 2.43, "r²SCAN": 1.53}, "doubts_on_the_cross_section": "In HSE06 the capture releases over three times its relaxation energy, where one vibration gives far too little, and other routes usually take over. An attractive centre often captures much faster through its hydrogen-like states.", "direct_multiphonon_cross_section_at_300_K_cm²": {"HSE06": 1.9e-24, "DD-r²SCAN": "under 1e-24", "HISS": "under 1e-24", "r²SCAN": 8.5e-22}, "in_HSE06": {"coupling_eV_per_u½Å": 0.0041, "coupling_taken_at": "Ti_Zn(0)", "Sommerfeld_factor_at_300_K": 8.5, "coefficient_at_300_K_cm³_per_s": 4.9e-17, "cross_section_cm²": {"150 K": "under 1e-24", "450 K": 8.2e-23}}}, "hole_capture": {"reaction": "Ti_Zn(0) + h⁺ → Ti_Zn(+1)", "centre": "neutral", "energy_released_eV": {"HSE06": 1.88, "DD-r²SCAN": 2.0, "HISS": 1.94, "r²SCAN": 1.51}, "Marcus's_barrier_eV": {"HSE06": 1.47, "DD-r²SCAN": 1.57, "HISS": 1.25, "r²SCAN": 1.05}, "emitted_light_eV": {"HSE06": 1.49, "DD-r²SCAN": 1.59, "HISS": 1.49, "r²SCAN": 1.18}, "its_width_at_0_K_eV": {"HSE06": 0.26, "DD-r²SCAN": 0.27, "HISS": 0.29, "r²SCAN": 0.24}, "absorbed_light_that_frees_the_carrier_eV": {"HSE06": 2.25, "DD-r²SCAN": 2.4, "HISS": 2.38, "r²SCAN": 1.84}, "doubts_on_the_cross_section": "In HSE06 the capture releases over three times its relaxation energy, where one vibration gives far too little, and other routes usually take over. The coupling along the line is very weak, as it is where symmetry forbids it, so other vibrations, or a band just past the edge, may carry the capture.", "direct_multiphonon_cross_section_at_300_K_cm²": {"HSE06": "under 1e-24", "DD-r²SCAN": "under 1e-24", "HISS": "under 1e-24", "r²SCAN": "under 1e-24"}, "in_HSE06": {"coupling_eV_per_u½Å": 0.0, "coupling_taken_at": "Ti_Zn(+1)", "Sommerfeld_factor_at_300_K": 1.0}}, "agreement_between_methods": {"the_level_lies": {"in the gap's upper half": "HSE06, DD-r²SCAN and r²SCAN", "in the gap's lower half": "HISS"}, "the_lower_barrier_on_the_curves_is": {"the electron's": "HSE06 and r²SCAN", "neither, within 0.05 eV or both too high": "DD-r²SCAN", "the hole's": "HISS"}, "the_electron's_capture_is": {"inverted": "HSE06, DD-r²SCAN, HISS and r²SCAN"}, "the_hole's_capture_is": {"inverted": "HSE06, DD-r²SCAN, HISS and r²SCAN"}, "range_of_λ_among_the_hybrids_as_percent_of_its_mean": 16}, "atoms_in_HSE06": {"orbital_that_takes_the_carrier": "By Löwdin's projections at x = 0.5 and one k-point, which can make like atoms differ, it has 86% on Ti1 (mostly d), and 0% on the half of the atoms that is furthest from the defect.", "bonds_and_near_distances_that_change_most_Å_from_+1_to_0": ["S4–Ti1 2.359 → 2.436", "S1–Ti1 2.358 → 2.436", "S2–Ti1 2.359 → 2.436", "S3–Ti1 2.359 → 2.436", "Zn1–S2 2.401 → 2.328", "Zn2–S4 2.401 → 2.329"], "columns": "atom | place at x = 0, in Å from the defect's middle | move to x = 1, in Å | moments at x = 0 and 1, in μB | Bader charges likewise", "nearest_atoms": ["S1 | 1.35 -1.39 -1.35 | 0.06 -0.02 -0.06 | 0.01 0.05 | -1.06 -1.08", "S2 | 1.35 1.38 1.35 | 0.06 0.02 0.06 | 0.01 0.05 | -1.06 -1.08", "S3 | -1.35 1.38 -1.35 | -0.06 0.02 -0.06 | 0.01 0.05 | -1.06 -1.08", "S4 | -1.35 -1.38 1.35 | -0.06 -0.02 0.06 | 0.01 0.05 | -1.06 -1.08", "Zn1 | 2.72 -0.03 2.73 | 0.00 0.03 -0.01 | 0.00 0.01 | 0.98 0.98", "Zn2 | -2.73 0.02 2.73 | 0.00 -0.03 -0.01 | 0.00 0.01 | 0.98 0.98"]}, "curves_in_HSE06": {"columns": "x | Q in u½Å | the cell's energy in eV above its own minimum, of Ti_Zn(+1) | of Ti_Zn(0). Brackets mark a point that the curve leaves out, as one charge's electrons are changing their state there or before it, and a dash one that wasn't obtained.", "points": ["-2.86 | -4.71 | 2.611 | 4.404", "-2.12 | -3.49 | 1.408 | 2.864", "-1.40 | -2.31 | 0.605 | 1.692", "-0.68 | -1.13 | 0.142 | 0.832", "0.00 | 0.00 | 0.000 | 0.294", "0.25 | 0.41 | 0.019 | 0.166", "0.50 | 0.82 | 0.075 | 0.074", "0.75 | 1.23 | 0.168 | 0.018", "1.00 | 1.65 | 0.297 | 0.000", "2.42 | 3.98 | 1.724 | 0.603", "3.15 | 5.19 | 2.929 | 1.404", "3.92 | 6.45 | 4.524 | 2.606"]}, "host_crystal": {"primitive_cell_Å": ["2.6951 -2.6951 0.0000", "-2.6951 0.0000 -2.6951", "2.6951 2.6951 0.0000"], "supercell_matrix": [[-3, 0, 3], [-3, 0, -3], [-3, -6, -3]], "nearest_image_Å": 16.2, "means_over_directions_in_r²SCAN": {"optical_permittivity": 5.43, "static_permittivity": 8.53, "mean_longitudinal_optical_phonon_meV": 42}, "masses_of_one_band_and_valley_in_HSE06": {"electron": {"density_of_states": 0.2, "harmonic_mean": 0.2}, "hole": {"density_of_states": 1.0, "harmonic_mean": 0.39}}}, "run_times": ["HSE06 relaxation and search for lower electronic states in our DFT code, 3 runs (216 atoms): 35 to 110 s each on one H100.", "HSE06 in our DFT code: both charges' relaxations, the points of both curves, and the searches for lower electronic states (216 atoms): 407 s on one H100.", "HSE06 relaxation of the perfect supercell, and band edges in the primitive cell, in our DFT code (216 atoms): 12 s on one H100.", "HSE06 electron–phonon couplings with the band edges in our DFT code (216 atoms): 312 s on one H100.", "DD-r²SCAN in our DFT code: both charges' relaxations, the points of both curves, and the searches for lower electronic states (216 atoms): 496 s on one H100.", "DD-r²SCAN relaxation of the perfect supercell, and band edges in the primitive cell, in our DFT code (216 atoms): 14 s on one H200.", "HISS in our DFT code: both charges' relaxations, the points of both curves, and the searches for lower electronic states (216 atoms): 431 s on one H100.", "HISS relaxation of the perfect supercell, and band edges in the primitive cell, in our DFT code (216 atoms): 26 s on one H100.", "r²SCAN in our DFT code: both charges' relaxations, the points of both curves, and the searches for lower electronic states (216 atoms): 2,647 s on 32 vCPUs (AMD EPYC 9755).", "r²SCAN relaxation of the perfect supercell, and band edges in the primitive cell, in our DFT code (216 atoms): 44 s on 32 vCPUs (Intel Xeon)."]}